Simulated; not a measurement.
{"formula": "Zn5SeS4", "space_group": "I-4m2", "property": "point defect", "of": {"defect": "interstitial Se"}, "method": {"name": "HSE06 supercell at one k-point, with the atoms held where r²SCAN left them after a search in PBEsol, and corrected for its size", "program": "VASP 6.6.1, with our DFT code for the band gap and the permittivities, and pydefect 0.10.1 for the correction", "known_error": "This sort of defect wasn't checked systematically, but donors' levels deeper than 0.1 eV were 0.3 eV from measured ones on average, and anion vacancies' 0.5 eV."}, "notes": ["Each charge's spin was chosen at a k-point that splits degenerate levels, and in PBEsol unless another came close there, so a higher one may be the true one. Only its likeliest places were calculated, so a lower one may have been missed. Only the nearest neighbours are listed, so longer bonds may be left out.", "The remaining notes are on the crystal's structure and ground state.", "The gap in r²SCAN is typically 20 to 30% too narrow, by our tests."], "caution": "Some of these results are doubtful; see the notes after them.", "structure": {"cell": {"a": 3.851, "c": 27.201}, "sites": [["Zn", "2a", 0, 0, 0], ["Zn", "4e", 0, 0, 0.1957], ["Zn", "4e", 0, 0, 0.4022], ["Se", "2c", 0, 0.5, 0.25], ["S", "4f", 0, 0.5, 0.0489], ["S", "4f", 0, 0.5, 0.6468]], "relaxed_in": "r²SCAN", "starting_structure": "a calculated one from the Materials Project"}, "values": {"host_band_gap_eV": 3.05, "stable_charges": [2, 1, 0], "transition_levels": [{"charges": "+2/+1", "above_valence_band_eV": 0.52, "below_conduction_band_eV": 2.53}, {"charges": "+1/0", "above_valence_band_eV": 0.75, "below_conduction_band_eV": 2.29}]}, "ground_state": {"method": "r²SCAN", "program": "our DFT code", "energy_above_hull_meV_per_atom": 6, "magnetic_order": "none"}, "notes_on_the_results": {"notes": ["Charges from +2 to −2 were calculated, in a supercell of 90 atoms whose images lie 11.6 Å apart. There, at one mean-value k-point, away from Γ, VASP relaxed 22 defect structures with PBEsol, and then, with r²SCAN, the best at each charge that the defect held. A relaxation stops, often at its first step in the second functional, once it is predicted to gain under 4 meV more in the first or 8 meV in the second, and that gain is counted. One that runs out of steps may have up to 50 meV left. The size correction (after Kumagai and Oba) uses a static permittivity of 8.7.", "VASP then ran HSE06 on four of the defect's structures and on the perfect cell, with the atoms held. Those are the states that were stable in r²SCAN or might become so, and the hybrid hasn't tested any other charge. The valence-band top is the perfect cell's highest level, moved by r²SCAN's step from its k-point to the true top, and the gap of 3.0 eV is HSE06's by our DFT code.", "As the Fermi level rises through the gap, the defect's charge goes from +2 to +1, then 0. (+2/+1) lies 0.52 eV above the valence-band top and 2.53 eV below the conduction-band bottom. (+1/0) lies 0.75 eV above the valence-band top and 2.29 eV below the conduction-band bottom. No negative state was found to be stable in the gap (though the crossing (0/−2) lies only 0.29 eV inside the conduction band).", "Counting from the valence-band top, the study from r²SCAN's energies, in the same gap, has (+2/+1) at 0.47 eV; (+1/0) at 0.78 eV.", "At a charge of 0, it has 1 Se at 2.27 Å and 2 Zn at 2.33 to 2.41 Å, and one Se atom has moved 1.2 Å away from it. At a charge of +1, with one unpaired electron and 84% of the atoms' spin on three Se, it has 1 Zn at 2.31 Å and 2 Se at 2.47 Å, and one Zn atom has moved 0.8 Å away from it. At a charge of +2, it has 2 Se at 2.37 Å and 1 Zn at 2.38 Å, and one Zn atom has moved 1.2 Å away from it.", "The charge +1 is stable by only 0.11 eV, which is within this method's error, so it may not be stable at all. HSE06 often makes so wide a gap too narrow, by a few tenths of an eV or, in the widest, by over 2 eV, so levels may lie further from one edge or both than is given, and one just inside the true gap may be missed."]}, "run_times": {"this_property": ["Our DFT code, r²SCAN single point (10 atoms, 49 k-points): 9 s on 4 vCPUs (AMD EPYC).", "Our DFT code, HSE06 single point (10 atoms, 49 k-points): 41 s on 16 vCPUs (AMD EPYC).", "Our DFT code, r²SCAN single point with band energies (10 atoms, 144 k-points, bands at 4 k-points): 14 s on 4 vCPUs (AMD EPYC).", "Our DFT code, r²SCAN DFPT Γ-point phonons, permittivity and Born charges with their ground state (10 atoms, 81 k-points, further k-points of its own for the field's response): 33 s on 16 vCPUs (AMD EPYC).", "pydefect, finite-size charge corrections, 21 runs: 2 to 4 s each on 4 vCPUs, summing to 58 s.", "Its runs, timed or not, include those on the perfect crystal, and the semilocal search for the defect's structures."]}}